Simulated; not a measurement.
{"formula": "AgNi2CoF8", "space_group": "Cmmm", "property": "lattice thermal conductivity", "of": {"temperature_K": 600}, "method": {"name": "the phonons' Boltzmann equation with three-phonon, four-phonon and isotope scattering but none by electrons or spins, and wave-like tunnelling between branches, on forces from r²SCAN+U", "program": "The DFT code, phono3py 4.13 and FourPhonon 1.3, with our own scripts for the force constants", "known_error": "In our tests near 300 K, some in PBEsol, crystals that were too anharmonic for this method or had imaginary modes came out at 0.3 to 4 times the measured value."}, "notes": ["The crystal is taken as perfectly ordered, and any mixing of its elements on one kind of site, as in a solid solution, would usually lower the conductivity, and greatly if their masses differ widely.", "An element's sites are numbered in the order in which the structure lists them.", "The supercells' electrons are smeared by 0.2 eV, which weakens any anomaly that comes from the Fermi surface.", "Wavevectors q are in the reciprocal axes of the conventional cell.", "The remaining notes are on the crystal's structure and ground state.", "r²SCAN+U can choose the wrong magnetic order, or give one to a crystal that really has none."], "caution": "Some of these results are doubtful; see the notes after them.", "values": {"conductivity_W_per_m_K": null}, "structure": {"cell": {"a": 6.67, "b": 6.694, "c": 6.491}, "sites": [["Ag", "2a", 0, 0, 0], ["Ni", "4l", 0, 0.5, 0.2586], ["Co", "2d", 0, 0, 0.5], ["F", "4g", 0.3169, 0, 0], ["F", "4h", 0.3048, 0, 0.5], ["F", "8n", 0, 0.2067, 0.2769]], "relaxed_in": "r²SCAN+U (U = 2.4 eV on Ni and 2.3 eV on Co)", "starting_structure": "a calculated one from the Alexandria database"}, "ground_state": {"method": "r²SCAN+U", "program": "dft", "energy_above_hull_meV_per_atom": 36, "magnetic_order": "ferrimagnetic"}, "notes_on_the_results": {"notes": ["The conductivity isn't settled, since in displacements as large as thermal motion's at 600 K the cubic forces are 31.2% of the harmonic ones, and we trust force constants of the lattice at rest only up to 30%. The fitted force constants give no imaginary phonon.", "Its phonons' widths are on average 8.7% of their frequencies, where we trust this perturbation theory only up to 8%. The solution itself came to 2.37 W/(m K), as a mean over directions. That and the figures below may be far off, and count as no values. In our tests, crystals that were too anharmonic mostly came out at 0.4 to 0.9 times their measured conductivities, but CuI at 4 times. The force constants were fitted to the forces in 118 randomly displaced supercells, without the long-range forces of Born charges, which need a gap.", "By direction, the solution came to 2.35 W/(m K) along a, 2.12 along b and 2.65 along c.", "The forces are those of the ferrimagnetic state that was calculated, at 0 K. Heat that the spins carry is left out, and so is their scattering of phonons. That scattering would lower the lattice's part, above all where the spins are disordered. In r²SCAN+U the crystal has no gap, or one of under 0.1 eV. Heat that electrons carry, which is most of a good metal's, is left out, and so is their scattering of phonons. In our test, InAs, InSb and black phosphorus, whose calculated gaps are under 0.1 eV, came within 13% of their measured conductivities. Cu, TiC and θ-TaN came within 15% of the lattice's part in published calculations that have that scattering, but W was 4 times as high. Al was about 2 to 3.5 times as high as published even without it. TiN, HfN, TaC and NbC, which were checked for their high values, were 4 to 9 times as high as published lattice parts.", "The heat capacity is 3.30 MJ/(m³ K). In displacements as large as classical thermal motion's, the cubic forces are 31% of the harmonic ones. The strongest bonds set that figure, which says little of a loosely held atom. Over all the modes, most of which carry little heat, the phonons' widths are on average 8.7% of their frequencies. Four-phonon collisions make 19% of the scattering of those that carry the heat.", "Half of the heat is carried by phonons below 80 cm⁻¹, and nine tenths below 219, in a spectrum that reaches 524. Half is carried by free paths of over 3.2 nm, in modes that hold 2.9% of the heat capacity. Half is carried by phonons that are faster than 2.5 km/s, and half by those that live longer than 1.3 ps. These medians follow whichever modes still carry the heat, so more scattering can raise them.", "By frequency, in steps of 50 cm⁻¹ from zero, the shares of the heat are 27, 35, 15, 10, 6 and 3%, with 5% above 300. By branch, counted from the lowest at each wavevector, the first 6 carry 18, 24, 14, 4, 6 and 5%, and the other 30 together 29%.", "These are the 8 modes with the largest shares of the heat on this mesh of 686 wavevectors, each with its number of equivalent wavevectors, its frequency, speed and lifetime, and their joint share: branch 3 at q = (0, 0, 1/7), ×2, 45 cm⁻¹, 6.0 km/s, 5.3 ps, 1.8%; branch 2 at q = (1/7, 0, 1/7), ×4, 35 cm⁻¹, 3.4 km/s, 8.9 ps, 1.6%; branch 2 at q = (1/7, 1/7, 1/7), ×8, 44 cm⁻¹, 3.8 km/s, 3.7 ps, 1.5%; branch 2 at q = (0, 0, 1/7), ×2, 17 cm⁻¹, 2.3 km/s, 30 ps, 1.5%; branch 2 at q = (1/7, 0, 0), ×2, 16 cm⁻¹, 2.3 km/s, 29 ps, 1.3%; branch 3 at q = (0, 1/7, 0), ×2, 45 cm⁻¹, 5.9 km/s, 4.0 ps, 1.2%; branch 1 at q = (0, 1/7, 1/7), ×4, 20 cm⁻¹, 2.1 km/s, 17 ps, 1.2%; branch 1 at q = (1/7, 1/7, 1/7), ×8, 31 cm⁻¹, 2.5 km/s, 6.6 ps, 1.1%. The modes nearest Γ also stand for the longer waves that the mesh misses, so their shares, and those of the lowest frequencies, depend on the mesh. The four-phonon rates are sampled at random, so the lifetime and share of a mode that is scattered mostly that way can be far off.", "It would be 19% higher without four-phonon scattering, the same with one isotope of each element, and 1% lower by relaxation times, which treat every collision as resisting the flow. Tunnelling between modes gives 28% of it, or 0.66 W/(m K), which is left out of the shares of the heat above. Our own correction for the longest sound waves, which phono3py's mesh samples poorly, gives 6% of the conductivity. In grains of 100 nm, whose walls scatter every phonon, it is 2.23 W/(m K), or 94% as much. That includes 0.66 W/(m K) of tunnelling, which was calculated again with the walls' scattering added to the modes' widths. Of the heat in those grains, tunnelling aside, half is carried below 86 cm⁻¹ and nine tenths below 228, and the lowest three branches carry 53%. With tunnelling, the conductivity within such a grain is 2.19 W/(m K) along a, 2.00 along b and 2.50 along c. Tunnelling isn't calculated again for the mean values without four-phonon scattering and with one isotope of each element, but is held at 0.66 W/(m K).", "By the fitted force constants, the lowest optical mode at Γ is 49 cm⁻¹, with 100% of its kinetic energy on F (55% on F3 and 23% on F1); and the lowest mode of the waves that double the cell, at q = (0, 0, 1/2), is 49 cm⁻¹, moving the atoms mostly along b, with 43% of its kinetic energy on F (26% on F3 and 17% on F2), 29% on Co and 27% on Ni. A mode can be low because its atoms are heavy, so these shares needn't show which atom is held most loosely.", "At 600 K its phonons are strongly damped. Heat then also shifts their frequencies, which is left out, and can change the value by a third or more.", "A separate calculation of its harmonic spectrum, by frozen waves, found no imaginary mode at its own wavevectors.", "The remaining notes are on the crystal's structure and ground state.", "The crystal has moments on Ag, which has no U, and in our tests on such compounds so narrow a gap in r²SCAN+U was typically a seventh of HSE06's."]}, "run_times": {"this_property": ["Drawing of randomly displaced supercells: 2 s on 4 vCPUs (AMD EPYC).", "r²SCAN+U single point, 122 runs (spin-polarised): from 48 s (48 atoms, 24 k-points) to 6.4 min (60 atoms, 80 k-points) on 16 vCPUs (AMD EPYC), summing to 4.6 h.", "phono3py and FourPhonon, phonon Boltzmann transport with three-phonon scattering and randomly sampled four-phonon processes, after a fit of force constants to given forces (12 atoms, 686 three-phonon q-points): 2.9 min on 16 vCPUs (Intel Xeon).", "Together these used 75 vCPU-hours."]}}